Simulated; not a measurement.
{"material": "amorphous Ge₄₈Se₅₂", "family": "selector and phase-change alloys", "design": {"base": "Ge", "second": "Se", "second_percent": 52, "third": null, "third_percent": 0, "fourth": null, "fourth_percent": 0}, "nominal_atomic_percent": {"Ge": 48.0, "Se": 52.0}, "method": "A learned potential (a NEP) cooled 6 melts of about 100 atoms (starting temperature 1200 K) at 0.7 K/ps, under 0.3 GPa, and another, PET-MAD, annealed them. r²SCAN+rVV10 then relaxed each glass's atoms and volume at 0 K. The melts were cooled under a load, which was chosen to bring six trial glasses near their measured densities. So fast a quench leaves more disorder than a real glass has, and the composition may really crystallise or unmix. VASP then calculated the cells in r²SCAN+rVV10 at one k-point, without spin. A cell counts as relaxed if no force is over 0.15 eV/Å. A learned potential proposes how the ions follow a strain or a field, and directions in which it slides are pinned. That can leave one cell's modulus a fifth too high. The moduli are Voigt's averages, an upper bound. Neighbours are counted within 0.4 Å of the sum of their covalent radii but not across four-membered rings, and their means are over the atoms. The mean bond length averages each kind of bond's median. The formation energy is from the elements' crystals and molecules, whose runs had their own cutoff and k-meshes, with no correction. The electrons' responses are plain r²SCAN's. The spectrum is of independent electrons on a finer mesh, with the empty bands raised by HSE06's shift. Tauc's line is fitted where α is 100,000 to 400,000 per cm. The index is at 1550 nm, from that spectrum alone. The index leaves out the defects' absorption, below the Tauc gap or under 0.25 eV in r²SCAN. A nearly gapless cell's index can be a fifth from the others'.", "check_against_measurements": {"summary": "Against measurements on chalcogenide films and glasses, this method's mean error, and its root-mean-square error in a change, were: density 3% low and 4% (32 cases, and 1 with no value); Young's modulus 14% low and 20% (32 cases); index 7% high and 11% (18 cases); dielectric constant κ 4% high and 24% (8 cases, and 2 with no value); Tauc gap 22% low and 29% (27 cases). Over amorphous materials of all sorts, they were 1% high and 2% for 50 bond lengths, and 1% high and 13% for 53 coordination numbers. Between like materials the Tauc gap did no better than predicting no change. There were too few cases to judge dielectric constant κ. No formation energy or thermal conductivity was compared.", "properties": {"density": {"bar": "met", "least_change_taken_as_resolved": "10%"}, "Young's modulus": {"bar": "missed, with an error in a change of 20%, against a bar of 13% and 44% for predicting no change", "least_change_taken_as_resolved": "22%"}, "refractive index": {"bar": "missed, with an error in a change of 11%, against a bar of 3.5% and 22% for predicting no change", "least_change_taken_as_resolved": "13%"}, "mean bond length": {"bar": "missed, with an error in a change of 2.7% among films, against a bar of 2% and 22% for predicting no change", "least_change_taken_as_resolved": "4%"}, "mean coordination number": {"bar": "missed, with an error in a change of 13% (15% among films), against a bar of 10% and 69% for predicting no change", "least_change_taken_as_resolved": "17%"}}, "failed": {"Tauc gap, between like materials": "an error in a change of 29%, against a bar of 9% and 24% for predicting no change"}}, "remarks": ["Tauc's line is fitted to the cells' mean r²SCAN spectrum of independent electrons, raised by that much, where α is 100,000 to 400,000 cm⁻¹."], "density_g_per_cm3": {"mean": 4.746, "standard_error": 0.035, "cells": 6}, "youngs_modulus_gpa": {"mean": 29.444, "standard_error": 1.095, "cells": 6}, "refractive_index": {"mean": 3.4, "standard_error": 0.056, "cells": 4}, "static_dielectric_constant": {"mean": 19.137, "standard_error": 0.875, "cells": 3}, "tauc_gap_ev": {"mean": 0.978, "standard_error": 0.093, "cells": 4}, "mean_coordination": {"mean": 2.957, "standard_error": 0.008, "cells": 6}, "mean_bond_length_angstrom": {"mean": 2.491, "standard_error": 0.012, "cells": 6}, "formation_energy_ev_per_atom": {"mean": -0.134, "standard_error": 0.002, "cells": 6}, "reuss_lower_bound_on_youngs_modulus_gpa": 26.359, "neighbours": {"Ge": {"Ge": {"number": 0.868, "median_distance_angstrom": 2.536}, "Se": {"number": 2.646, "median_distance_angstrom": 2.484}}, "Se": {"Ge": {"number": 2.442, "median_distance_angstrom": 2.484}}}, "spectrum": {"note": "Near and below the gap it includes the defect states that so fast a quench leaves.", "photon_energy_ev": [0.5, 1.0, 1.5, 2.0, 2.5, 3.0, 3.5, 4.0], "epsilon_2": [0.766, 1.242, 3.163, 5.228, 7.366, 9.324, 10.78, 11.844]}, "notes_on_the_results": {"remarks": ["Cell 3 gave no response to a field. Its gap in r²SCAN is under 0.25 eV, which is too narrow for a finite field.", "HSE06's highest filled and lowest empty levels at Γ, which may be a defect's, lie 1.05, 1.17, 0.48, 0.84 eV apart in the cells. It puts the six levels on each side of the gap 0.38 eV further apart, on average, than r²SCAN does.", "The cells' own indices are 3.285, 3.317, 3.494, 3.497, and those cells' mean density is 4.777 g/cm³."]}, "run_times": ["melt and quench on a learned NEP in LAMMPS, and an anneal on PET-MAD-S 1.6, 6 runs (100 atoms): 841 to 1,242 s each on 4 vCPUs (AMD EPYC, Intel Xeon).", "r²SCAN+rVV10 relaxation in VASP, 6 runs (100 atoms): 510 to 1,017 s each on 16 vCPUs (AMD EPYC, Intel Xeon).", "r²SCAN response to a field in VASP, 3 runs (100 atoms): 1,156 to 1,528 s each on 16 vCPUs (AMD EPYC, Intel Xeon).", "r²SCAN+rVV10 force constants in VASP, 3 runs (100 atoms): 444 to 748 s each on 16 vCPUs (AMD EPYC).", "r²SCAN+rVV10 elastic constants in VASP, 6 runs (100 atoms): 583 to 904 s each on 16 vCPUs (AMD EPYC, Intel Xeon).", "HSE06 levels in VASP, 4 runs (100 atoms): 135 to 229 s each on 16 vCPUs (AMD EPYC, Intel Xeon).", "r²SCAN optical spectrum in VASP, 4 runs (100 atoms): 331 to 587 s each on 16 vCPUs (AMD EPYC, Intel Xeon).", "r²SCAN response to a field in VASP, with no result: 46 s on 16 vCPUs (Intel Xeon)."]}